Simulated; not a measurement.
{"formula": "Y3Al2", "space_group": "P4/mbm", "property": "optical response and colour of a metal", "method": {"name": "r²SCAN", "program": "dft", "known_error": "In our tests on 21 metals, its reflectance near 633 nm missed the measured one by 4 percentage points in the median, but by 19 to 28 in copper, TiN and AuAl₂, and in an earlier test by 38 in VN."}, "notes": ["The spectrum is that of independent particles, without local fields or spin–orbit coupling. The free electrons' damping isn't calculated, but taken as 0.1 eV. The transitions between bands are smeared by 0.1 eV, and their lifetimes, which would smooth peaks and dips, are left out.", "A reflectance is a flat surface's at normal incidence, and the colour is that of its mirror reflection in daylight. They and ε are means over polarisations. The film is free-standing and has that mean ε, and the sunlight is AM1.5G. The sphere is far smaller than the wavelength, and a value for a range is a mean over photon energy. The dip is the lowest clear local minimum from 390 to 750 nm, and its place is only rough.", "The lowest plasmon is taken as the first energy at which ε₁ rises through zero with an ε₂ under 2, or under 5 if that zero is sharp. The strongest peak of energy loss can lie far higher. Over 8 eV ε₁ often grazes zero, so the plasmon can be many eV wide, and another zero could have counted. Its energy hasn't been tested against measurement."], "caution": "The crystal's structure or ground state is in some doubt; see the notes after the results.", "structure": {"cell": {"a": 7.95, "c": 4.251}, "sites": [["Y", "2a", 0, 0, 0], ["Y", "4h", 0.1762, 0.6762, 0.5], ["Al", "4g", 0.3818, 0.8818, 0]], "relaxed_in": "r²SCAN", "starting_structure": "a calculated one from the Alexandria database"}, "values": {"unscreened_plasma_energy_of_free_electrons_eV": 2.35, "least_unscreened_plasma_energy_over_polarisations_eV": 2.16, "polarisation_of_plasmon_and_onset": "along c", "lowest_plasmon_eV": 12.86, "interband_onset_eV": null, "reflectance_percent": {"450 nm": 36, "550 nm": 42, "633 nm": 57, "650 nm": 59}, "permittivity_at_633_nm": {"ε1": -5.5, "ε2": 9.4}, "dip_in_reflectance": {"wavelength_nm": 450, "reflectance_percent": 36}, "interband_ε2": {"0.5 eV": 70, "0.75 eV": 47, "1 eV": 39, "1.25 eV": 32, "1.5 eV": 18, "2 eV": 8.7, "3 eV": 8.8, "5 eV": 8.2}, "plasmonic_quality_−ε1/ε2_at_633_nm": 0.59, "colour_CIELAB": {"L*": 73, "a*": 6, "b*": 9, "C*": 11}, "sunlight_absorbed_by_an_opaque_piece_percent": 44, "daylight_through_a_10_nm_film_percent": 45, "width_of_hyperbolic_range_eV": 0.0, "absorption_of_a_small_sphere_in_water_um2_per_um3": {"400 to 700 nm": 26, "700 to 1350 nm": 6.1}, "mean_interband_ε2_from_800_to_2500_nm": 39}, "ground_state": {"method": "r²SCAN", "program": "dft", "energy_above_hull_meV_per_atom": 28, "magnetic_order": "none"}, "notes_on_the_results": {"notes": ["The free electrons' plasma energy is 2.35 eV (2.2 across c and 2.7 along c). The plasmon is given for light polarised along c, where the crystal conducts best. That polarisation's ε₁ first rises through zero at 0.33 eV, but with an ε₂ of 62 that is too damped to count as a plasmon. The lowest zero that is sharp, or has little loss, is the plasmon at 12.86 eV.", "Up to 8 eV, the mean ε₂ of the transitions between bands has a local peak of 8.7 at 5.1 eV. For light polarised along c, the ε₂ of the transitions between bands is already over 1 at 0.3 eV, the lowest energy that is looked at, so no onset is given. A clear window, in which it stays under 1 just above the plasmon, is looked for only where the plasmon lies under 5 eV.", "At 633 nm, by axis, ε is −6.7 + 9.2i across c and −3.1 + 9.8i along c. Depending on the polarisation, it reflects 60% across c and 50% along c, a contrast of 11 points by the unrounded values.", "The absorption of a small sphere of it in water has no strong, clear peak between 0.5 and 5 eV. The sphere's plasmon needs ε₁ near −3.5 and a small ε₂.", "From 2.10 eV to 2.66 eV, ε₁ is negative for one polarisation and positive for another, and that is the widest of several such stretches. But to count as hyperbolic it has to be larger in size than ε₂ in both, and no such range is 0.05 eV wide. Within that stretch it comes nearest at 2.24 eV, where ε is −2.1 + 7.6i across c and 1.7 + 9.5i along c.", "The remaining notes are on the crystal's structure and ground state.", "The crystal lies 28 meV per atom above another structure of this formula, one built by analogy with a form of Y₃Ga₂, in space group I4/mcm.", "Another structure of this formula, one from the Materials Project in space group P4_2/mnm, lies 25 meV per atom below the crystal."]}, "run_times": {"this_property": ["r²SCAN single point with independent-particle optics (10 atoms, 216 k-points, 144 bands, k·p interpolation between the k-points): 1.7 min on 4 vCPUs (Intel Xeon)."]}}